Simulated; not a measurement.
{"formula": "Ti5Si1.5Ga1.5", "space_group": "P6_3/mcm", "property": "random alloy", "of": {"alloy": "Ti5(Si1-xGax)3", "x": 0.5}, "method": {"name": "r²SCAN on a special quasirandom cell of 64 atoms, at 0 K and without the entropy of mixing", "program": "The DFT code, and icet 4.0 for the arrangement", "known_error": "We have no test on such alloys, and in our tests on eight alloys of two metals, the mixing energy missed the measured or fitted one by 17 meV per atom on average, and by 48 in Cu–Au."}, "notes": ["In our tests on metals, r²SCAN made strong magnets' moments 14% too large on average, and gave moments to many that have no magnetic order, which can also shift a mixing energy.", "The distances are means over each shared site's 11 nearest atoms."], "caution": "Some of these results are doubtful; see the notes after them.", "values": {"mixing_energy_meV_per_atom": -3.4, "interaction_parameter_eV_per_shared_site": -0.037, "formation_energy_eV_per_atom": -0.645, "net_spin_moment_μB_per_atom": 0.11, "mean_sizes_of_spin_moments_in_atomic_spheres_μB": {"Ti": 0.18}, "density_g_per_cm3": 5.04, "volume_Å3_per_atom": 15.89, "volume_above_vegards_law_percent": 0.0, "mean_nearest_neighbour_distances_Å": {"Ti–Si": 2.67, "Ti–Ga": 2.7, "Si–Si": 3.1, "Si–Ga": 3.07, "Ga–Ga": 3.05}}, "structure": {"cell": {"a": 7.499, "c": 5.22}, "sites": [["Ti", "4d", "1/3", "2/3", 0], ["Ti", "6g", 0.246, 0, 0.25], [{"Si": 0.5, "Ga": 0.5}, "6g", 0.6086, 0, 0.25]], "relaxed_in": "r²SCAN", "starting_structure": "one between the relaxed Ti5Si3 and Ti5Ga3, both begun in the structure of Ti5Si3, which is a measured one from the Crystallography Open Database"}, "ground_state": {"method": "r²SCAN", "program": "dft", "energy_above_hull_meV_per_atom": 10}, "notes_on_the_results": {"notes": ["Those differ slightly, which adds to the error of any difference between the runs, and can by itself fail a check.", "Among measured and predicted phases the hull is of Ti5Ga3 (I4/mcm) and Ti5Si3 (P6_3/mcm), and lies 13 meV per atom below the end members in this structure, from which the mixing energy is taken.", "The mixing energy takes the end members on the cell's own k-points, and would be −3.6 meV per atom with them on their usual meshes. In our tests on small cells of metals, the k-points left errors of up to 4 meV per atom in the mixing energy.", "The cell's spins were started in the ferromagnetic order that was found for Ti5Ga3. No other start was tried, so a lower state may exist, and a real alloy's spins may be disordered. The mixing energy is taken from each end member's own lowest state, which for Ti5Si3 has no moments.", "The structure is the supercell's average, in Ti5Si3's symmetry, and the atoms lie up to 0.07 Å from its sites. A learned potential took the relaxation's first steps, and DFT finished it.", "The formation energy is relative to ω-Ti (lower in r²SCAN than its usual form), diamond Si and α-Ga."]}, "run_times": {"this_property": ["r²SCAN single point, 10 runs (16 atoms): from 6 s (175 k-points, light settings) to 49 s (175 k-points, spin-polarised, light settings) on 4 vCPUs, summing to 2.9 min.", "r²SCAN single point, 3 runs (spin-polarised, light settings): from 6 s (16 atoms, 175 k-points) to 2.1 min (32 atoms, 126 k-points) on 16 vCPUs, summing to 3.1 min.", "r²SCAN relaxation, 2 runs (16 atoms): 7 s (200 k-points, 6 steps) and 13 s (490 k-points, 4 steps) on 16 vCPUs (AMD EPYC).", "r²SCAN single point with band energies (16 atoms, 216 k-points, bands at 104 k-points): 27 s on 16 vCPUs (AMD EPYC 7R43).", "The learned potential PET-MAD, first guess at the structure, which DFT may not use (16 atoms): 24 s on 4 vCPUs (Intel Xeon).", "r²SCAN single point, 5 runs (16 atoms): from 11 s (175 k-points, light settings) to 85 s (175 k-points, spin-polarised, light settings) on 4 vCPUs (AMD EPYC), summing to 2.6 min.", "r²SCAN single point, 15 runs: from 8 s (16 atoms, 252 k-points, spin-polarised, light settings) to 9.9 min (64 atoms, 112 k-points, spin-polarised) on 16 vCPUs (AMD EPYC), summing to 26 min.", "r²SCAN relaxation, 4 runs (spin-polarised): from 16 s (16 atoms, 175 k-points, 5 steps) to 6.8 min (64 atoms, 48 k-points, 4 steps) on 16 vCPUs (AMD EPYC), summing to 12 min.", "r²SCAN single point, 3 runs (spin-polarised, light settings): from 31 s (16 atoms, 175 k-points) to 2.1 min (32 atoms, 144 k-points) on 16 vCPUs (AMD EPYC), summing to 4.5 min.", "r²SCAN single point (16 atoms, 175 k-points, spin-polarised, light settings): 2.3 min on 4 vCPUs (AMD EPYC).", "r²SCAN single point with band energies (16 atoms, 480 k-points, bands at 104 k-points, spin-polarised): 35 s on 16 vCPUs (AMD EPYC).", "The learned potential PET-OMat, relaxations of the shaken end members, with the choice of their supercell (64 atoms): 28 s on 4 vCPUs (Intel Xeon).", "icet and the learned potential PET-OMat, search for a special quasirandom structure, and its relaxation to start DFT from (64 atoms): 31 s on 4 vCPUs (Intel Xeon).", "Together these used 13 vCPU-hours.", "Its runs, timed or not, include those on its pure end members."]}}